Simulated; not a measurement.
{"material": "amorphous Zr₆₁W₃₉", "nominal_atomic_percent": {"W": 39.0, "Zr": 61.0}, "how_its_cells_were_made": "The learned potential PET-MAD-S 1.6 cooled 6 melts of about 100 atoms (starting temperature 2400 to 2800 K) at 19 to 59 K/ps, with its pressure corrected to DFT's, to 45% of their starting temperature, and then to 300 K in a few ps. VASP, in r²SCAN at one k-point, without spin, then relaxed each glass's atoms and volume at 0 K. So fast a quench leaves more disorder than a real glass has, and the composition may really crystallise or unmix.", "cell": "Number 5 of 6. One cell's values scatter about the glass's.", "atoms_in_the_cell": {"W": 39, "Zr": 61}, "structure": {"method": "A learned potential's quench, relaxed in r²SCAN by VASP.", "cubic_cell_side_angstrom": 12.711, "positions_angstrom": {"W": [[10.0, 9.25, 7.01], [12.31, 8.51, 2.45], [11.46, 3.97, 2.93], [4.22, 9.25, 7.19], [8.24, 0.63, 11.06], [9.62, 3.49, 1.2], [6.36, 6.42, 11.9], [10.98, 5.13, 6.84], [8.16, 9.33, 5.04], [4.09, 3.66, 7.38], [9.34, 4.6, 9.01], [8.91, 0.94, 0.81], [7.83, 7.06, 3.5], [0.71, 1.29, 7.46], [9.52, 9.15, 2.52], [0.34, 9.01, 5.08], [8.96, 1.62, 8.78], [7.89, 8.49, 10.77], [9.75, 7.62, 9.07], [6.44, 4.98, 5.72], [7.64, 5.29, 1.34], [11.39, 3.0, 8.24], [8.01, 7.89, 0.76], [4.91, 0.89, 7.04], [2.73, 12.09, 6.85], [7.28, 6.16, 9.44], [5.82, 4.98, 3.26], [3.67, 6.89, 12.17], [2.7, 9.38, 11.08], [2.57, 8.88, 0.91], [6.84, 9.55, 2.71], [4.42, 11.4, 8.71], [2.73, 10.13, 5.2], [6.9, 12.61, 8.4], [3.04, 1.67, 8.63], [4.18, 2.91, 2.73], [2.14, 4.83, 11.94], [5.02, 4.57, 0.64], [1.08, 10.49, 2.93]], "Zr": [[9.7, 1.48, 3.64], [0.55, 10.64, 12.49], [3.59, 11.8, 11.95], [2.32, 5.55, 1.78], [5.48, 9.35, 12.7], [4.91, 8.12, 9.84], [4.17, 0.33, 3.77], [10.5, 2.75, 11.23], [2.68, 2.2, 5.5], [5.9, 0.05, 0.71], [2.36, 7.16, 6.43], [7.33, 3.43, 11.62], [5.39, 1.23, 10.26], [10.55, 8.74, 12.36], [10.48, 6.41, 1.81], [2.03, 0.01, 1.66], [7.06, 9.3, 7.86], [10.81, 0.53, 6.58], [4.17, 10.38, 2.62], [9.38, 5.85, 11.64], [5.0, 6.25, 7.65], [11.79, 1.44, 1.67], [12.4, 4.22, 0.26], [8.39, 11.9, 6.3], [6.93, 2.53, 2.09], [5.23, 7.28, 1.92], [9.28, 10.88, 9.35], [8.91, 4.57, 4.02], [1.9, 9.45, 8.29], [1.23, 4.41, 7.35], [10.75, 10.67, 4.56], [0.6, 7.37, 12.41], [12.52, 10.96, 7.17], [0.36, 5.77, 4.43], [0.72, 1.19, 12.08], [2.49, 7.88, 3.56], [3.53, 5.02, 4.77], [9.01, 3.1, 6.42], [6.64, 3.41, 8.33], [10.51, 7.42, 4.73], [12.27, 7.46, 7.41], [6.05, 2.43, 5.03], [12.06, 9.25, 9.86], [6.36, 11.0, 10.57], [11.96, 5.58, 9.92], [12.13, 2.83, 5.26], [4.46, 4.57, 10.32], [5.6, 11.14, 5.54], [3.55, 2.3, 0.01], [11.08, 11.34, 1.8], [10.72, 12.15, 11.81], [7.92, 11.95, 3.17], [1.67, 12.09, 9.71], [5.46, 7.97, 5.05], [11.56, 0.41, 9.45], [2.1, 6.65, 9.65], [8.32, 10.79, 0.21], [8.34, 6.56, 6.7], [1.04, 3.08, 10.03], [1.47, 2.82, 2.64], [0.7, 12.65, 4.65]]}}, "density": {"method": "The volume that VASP's r²SCAN gave after the learned potential's quench.", "known_error": "Against 31 measured amorphous metals it was 3% high on average, and its root-mean-square error in a change was 9%.", "g_per_cm3": 10.3}, "resistivity": {"method": "Calculated by the Kubo–Greenwood formula, in r²SCAN without spin, by our plane-wave PAW DFT code, at 500 eV on a shifted 3×3×3 mesh. The formula's delta function is broadened to a half-width of 0.1 eV at 1/e of its height. The conductivity is averaged over the axes. The structure is VASP's relaxed one, with no thermal motion, so the temperature enters only by the Fermi function. Spin–orbit coupling, localisation beyond the cell, and a real sample's impurities, voids and surfaces are left out.", "known_error": "It narrowly missed our bar on 93 measured amorphous metals with under 40% of Mn, Fe and Co. It was about 10% low on average, and the root-mean-square error of the logarithm was 26% (32% among films), against 53% for one constant. By a split made afterwards, the 71 that are based on transition metals give 21% against 28%, with 83% of clearly different pairs in the right order, where our bar is 85%. All ten that measure over 300 µΩ cm came out at 0.4 to 0.7 of that. Only one of the 93 held nitrogen, and none was a boride or phosphide of an early transition metal.", "at_300_k_microohm_cm": 148.0, "at_other_broadenings_microohm_cm": {"0.05 eV": 153.0, "0.2 eV": 145.0, "0.4 eV": 139.0}, "notes_on_the_results": {"cautions": ["Among the checked alloys that were calculated at 100 to 200 µΩ cm, one constant did as well as this method (22%), so a small difference from another such alloy may not be real."]}}, "density_of_states": {"method": "Our sums over the same levels, in r²SCAN without spin, by our plane-wave PAW DFT code, each broadened by exp(−x²/s²) with s = 0.15 eV, and counting both spins.", "known_error": "It wasn't checked against measurements. A measured Sommerfeld coefficient is larger than the bare one, by the electrons' coupling to vibrations and spins.", "at_the_fermi_level_per_ev_and_atom": 0.97}, "run_times": ["r²SCAN ground state and Kubo–Greenwood sums in our DFT code (100 atoms): 379 s on 16 vCPUs (AMD EPYC)."]}